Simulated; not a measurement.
{"formula": "La2W2O9", "space_group": "P-1", "property": "point defect", "of": {"defect": "Nb on W's site", "site": ["W", "2i", 0.3435, 0.3543, 0.7971]}, "method": {"name": "r²SCAN supercell at one k-point, searched from several starting structures in PBEsol, relaxed in VASP, given its energies by single points in our DFT code, corrected for its size, and set against HSE06's band edges", "program": "VASP 6.6.1 for the supercells' structures, with our DFT code for their energies, our DFT code for the band edges and the permittivity, and pydefect 0.10.1 for the correction", "known_error": "Twenty-four acceptors' levels were 0.26 eV from measured ones on average, and mostly too deep; formation energies were 0.5 eV off for Schottky and Frenkel pairs, nearly all in halides, and a like calculation of neutral oxygen vacancies was 0.8 eV off. All those tests but the oxygen vacancies' had VASP's energies for the supercells, and not our DFT code's. The cells weren't relaxed again in our DFT code, which would usually change the energies only slightly. A capture's relaxation and emission peak are more sensitive to that."}, "notes": ["Charges from +1 to −1 were calculated, in a supercell of 78 atoms whose images lie 9.7 Å apart. There, at one mean-value k-point, away from Γ, VASP relaxed nine defect structures with PBEsol, and then, with r²SCAN, the best at each charge that the defect held. A relaxation stops, often at its first step in the second functional, once it is predicted to gain under 4 meV more in the first or 8 meV in the second, and that gain is counted. One that runs out of steps may have up to 50 meV left. The size correction (after Kumagai and Oba) uses a static permittivity of 15 to 39 by axis. Of two sites it is on the one that is lowest at a charge of −1, by 0.22 eV in PBEsol. Its other charges were started only there, and on another site its levels may differ.", "Where Nb has a partly filled d or f shell, its levels are less sure, since r²SCAN misplaces such a shell.", "The remaining notes are on the crystal's structure and ground state.", "In a wide-gap oxide of Ti, V, Nb, Ta, Mo or W, the gap in r²SCAN is typically 0 to 15% below the measured edge of absorption, by our tests."], "caution": "Some of these results are doubtful; see the notes after them.", "structure": {"cell": {"a": 7.048, "b": 7.292, "c": 7.304, "alpha": 70.42, "beta": 83.41, "gamma": 84.98}, "sites": [["La", "2i", 0.124, 0.4123, 0.2708], ["La", "2i", 0.3427, 0.8486, 0.742], ["W", "2i", 0.2219, 0.9385, 0.2711], ["W", "2i", 0.3435, 0.3543, 0.7971], ["O", "2i", 0.0091, 0.0955, 0.2288], ["O", "2i", 0.1581, 0.7459, 0.4909], ["O", "2i", 0.1545, 0.354, 0.65], ["O", "2i", 0.1818, 0.5282, 0.9038], ["O", "2i", 0.2275, 0.8181, 0.0887], ["O", "2i", 0.3127, 0.0899, 0.4166], ["O", "2i", 0.3564, 0.1973, 0.0544], ["O", "2i", 0.4786, 0.4649, 0.292], ["O", "2i", 0.4873, 0.1542, 0.7233]], "relaxed_in": "r²SCAN", "starting_structure": "a measured one from the Crystallography Open Database"}, "values": {"host_band_gap_eV": 4.49, "stable_charges": null, "transition_levels": [{"charges": "+1/0", "above_valence_band_eV": null, "below_conduction_band_eV": null}, {"charges": "0/-1", "above_valence_band_eV": null, "below_conduction_band_eV": null}], "formation_energy_with_fermi_level_at_valence_band_top_eV": {"+1": null, "0": 1.82, "-1": 2.89}, "formation_energy_with_fermi_level_in_mid_gap_eV": 0.65, "growth_for_these_energies": {"favours_the_defect": "most", "chemical_potentials_from_elements_at_0_K_eV": {"Nb": -7.41, "W": -6.02}, "in_equilibrium_with": ["O₂ gas at 1000 K and 1 bar", "solid La₇Nb₃W₄O₃₀ from the Materials Project"]}, "unpaired_electrons": {"+1": null, "0": 1, "-1": 0}, "capture_of_a_carrier": {"charge_before": 0, "captures": "electron", "zero_phonon_line_eV": 3.41, "relaxation_energy_eV": 1.21, "mean_phonon_energy_meV": 50, "huang_rhys_factor": 24.2, "classical_barrier_to_nonradiative_capture_eV": 1.0, "emission_peak_if_radiative_eV": 2.2, "emission_width_at_300_K_eV": 0.67}}, "ground_state": {"method": "r²SCAN", "program": "our DFT code", "energy_above_hull_meV_per_atom": 0, "magnetic_order": "none"}, "notes_on_the_results": {"notes": ["Aligned by the mean electrostatic potential, HSE06's valence-band top lies 0.69 eV below r²SCAN's, and its conduction-band bottom 0.41 eV above r²SCAN's, whose gap is 3.39 eV with the supercell's settings. These values leave out spin–orbit coupling, which narrows the ground state's gap by 0.02 eV. Unless it is said below, a deep level stays put while those edges move, so its depth changes by that edge's shift.", "The formation energies and levels are from single points in our DFT code with r²SCAN, at the same k-point, on the structures that VASP relaxed: the perfect cell's and the defect's at charges of +1, 0 and −1. The elements' energies are our DFT code's too, as the chemical potentials are. The structures, the spins, the orbitals that decide which states count and the relaxation that follows a capture are VASP's. So are r²SCAN's own gap and band edges above, and the energy by which the perfect crystal traps a carrier, which therefore compares only roughly with the energies here.", "At a charge of −1, it has 5 O at 1.89 to 2.02 Å, where W had 5 O at 1.81 to 1.93 Å. At a charge of 0, with one unpaired electron and 69% of the atoms' spin on two O, it has 5 O at 1.87 to 2.02 Å, where W had 5 O at 1.81 to 1.93 Å. At a charge of +1, it has 5 O at 1.84 to 2.06 Å, where W had 5 O at 1.81 to 1.93 Å, and lies 0.3 Å off the site, and 2 O atoms have moved 1.0 to 1.3 Å off their sites.", "At a charge of 0 the defect can capture an electron from the conduction-band bottom, which frees 3.41 eV. The atoms then move, by 3.5 amu^½ Å in mass-weighted distance, and give 1.21 eV to phonons, so the emission peaks at 2.20 eV. Of that relaxation, 0.34 eV is the correction for the cell's size, mostly for the ions' polarisation beyond it. The motion and its forces are only those within the cell. By the forces that set off that motion, the phonons' mean energy is 50 meV, and so the Huang–Rhys factor is 24. That makes the band 0.58 eV wide at half its height in the cold, and 0.67 eV at 300 K. The two states' parabolas cross 1.0 eV up, which is the classical barrier to capture without light. Any error in HSE06's gap passes into these energies. Stiff modes rule the phonons' mean energy, so the Huang–Rhys factor is a lower bound. The electron is taken from its band's edge, though by this method it first traps itself in this crystal, by 0.61 eV, which would lower the zero-phonon line by as much. In our tests in GaN, this method's emission peaks were 0.15 to 0.9 eV too low.", "O₂ is taken as no richer than at 1000 K and 1 bar, and all else is at 0 K. With the Fermi level less than 1.59 eV below the conduction-band bottom its energy is below zero, so it would form until it had pushed the Fermi level back.", "By this method, the last hole at a charge of +1 is bound hardly more deeply, if at all, than one that traps itself in the perfect crystal, which gains 0.83 eV with its self-interaction avoided. So it may belong or pass to the host, and that charge may not be stable. This Nb has no valence electron left to give once the defect's charge is −1, so at +1 the further holes are on the host's atoms, some of which may have formed a new bond. Only the nearest neighbours are listed, so longer bonds may be left out. In such a compound of W, HSE06's gap may be too wide as well as too narrow, and the levels' depths err with it. The edges' error also passes into the formation energies of charged states, and of those with a shallow or localised carrier.", "Another form of this crystal is 4 meV per atom lower, so this one may be unstable to a distortion that this supercell can't hold.", "With two or more holes, this defect may have a lower structure than the search found, since two O atoms can then bond, and not every pair was tried. So the values that this is likeliest to change aren't given, and the others are for the structures that were found."]}, "run_times": {"this_property": ["Our DFT code, r²SCAN single point, 5 runs: from 26 s (26 atoms, 36 k-points) to 1.7 min (78 atoms, 1 k-point, spin-polarised) on 4 vCPUs (Intel Xeon), summing to 4.6 min.", "Our DFT code, HSE06 single point with band energies (26 atoms, 3×3×3 k-mesh, bands at 1 k-point): 2.2 min on 16 vCPUs (AMD EPYC).", "Our DFT code, r²SCAN single point with band energies (26 atoms, 60 k-points, bands at 4 k-points): 65 s on 4 vCPUs (Intel Xeon Platinum 8259CL).", "Our DFT code, r²SCAN DFPT Γ-point phonons, permittivity and Born charges with their ground state (26 atoms, 36 k-points, further k-points of its own for the field's response): 6 s on one H100 GPU.", "pydefect, finite-size charge corrections, 10 runs: 2 to 3 s each on 4 vCPUs (AMD EPYC), summing to 25 s.", "Its runs, timed or not, include those on the perfect crystal, and any on an element, but not those behind its hull of competing phases."]}}